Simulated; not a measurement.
{"formula": "YAgIn2", "space_group": "I4/mmm", "property": "electric field gradients and quadrupole couplings", "method": {"name": "r²SCAN", "program": "dft", "known_error": "In our tests on 74 crystals, 83 quadrupole couplings of various elements lay typically 10% from the measured ones, and within 25% four times in five, though small ones can be far off."}, "notes": ["The gradients are for atoms at rest. Vzz is the tensor's principal value of largest size. A coupling is the size of eQVzz/h, for the isotope's tabulated quadrupole moment Q (Stone, IAEA, INDC(NDS)-0833, 2021). A site's number counts its element's sites in the structure's order.", "Spin–orbit coupling is left out, which can move the gradients at and beside In. In our tests it moved some heavy elements' by next to nothing, and Bi's in Bi₂Se₃ by over half."], "caution": "Some of these results are doubtful; see the notes after them.", "structure": {"cell": {"a": 4.686, "c": 16.754}, "sites": [["Y", "4e", 0, 0, 0.1297], ["Ag", "4d", 0, 0.5, 0.25], ["In", "4c", 0, 0.5, 0], ["In", "4e", 0, 0, 0.3541]], "relaxed_in": "r²SCAN", "starting_structure": "a calculated one from the Alexandria database"}, "values": {"sites": {"Y": {"Vzz_1e21_V_per_m2": 1.17, "asymmetry": 0.0}, "Ag": {"Vzz_1e21_V_per_m2": -0.37, "asymmetry": 0.0}, "In1": {"Vzz_1e21_V_per_m2": 12.3, "asymmetry": 0.77, "Vzz_axis": "at right angles to c", "isotope": "115In", "quadrupole_coupling_size_MHz": 230, "highest_NQR_line_MHz": 36.4}, "In2": {"Vzz_1e21_V_per_m2": 10.1, "asymmetry": 0.0, "Vzz_axis": "along c", "isotope": "115In", "quadrupole_coupling_size_MHz": 188, "highest_NQR_line_MHz": 31.3}}}, "ground_state": {"method": "r²SCAN", "program": "dft", "energy_above_hull_meV_per_atom": 2, "magnetic_order": "none"}, "notes_on_the_results": {"notes": ["By Löwdin's projections, In1's p orbital along the axis of Vzz holds 0.54 electrons, and the two across it 0.73 each on average; In2's p orbital along the axis of Vzz holds 0.71 electrons, and the two across it 0.87 each on average. These counts move charge from anions to cations, so they compare only between sites with like neighbours, and to about 0.03 electron. In our tests an imbalance of under 0.2 electron followed the gradient poorly.", "At Y and Ag, a coarser mesh of k-points may change the gradient by up to a quarter, or by 0.04 × 10²¹ V/m² where it is small."]}, "run_times": {"this_property": ["r²SCAN single point with electric field gradients (8 atoms, 2,352 k-points): 23 s on 16 vCPUs (AMD EPYC).", "r²SCAN single point with electric field gradients (8 atoms, 1,125 k-points): 31 s on 4 vCPUs (AMD EPYC).", "r²SCAN single point (8 atoms, 512 k-points): 29 s on 4 vCPUs (AMD EPYC).", "Together these used 10 vCPU-minutes."]}}